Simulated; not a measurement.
{"formula": "V3FeRu2", "space_group": "P4/mmm", "property": "magnetic ground state among collinear orders", "method": {"name": "r²SCAN", "program": "dft", "known_error": "On metals of V to Ni other than oxides and halides in our tests, it told rightly whether a magnet has a net moment or is an antiferromagnet in 82 of 96, made strong magnets' net moments 14% too large on average, and gave moments to 13 of 22 that have no magnetic order. Its competing phases and elements may have used any of our builds. Put on one zero, their energies agreed within 0.13 meV per atom in nine of ten, but about one magnetic run in fifty ended in another state."}, "notes": ["The moments are spins alone, and a site's is that within a sphere whose radius is about 0.4 of its atom's shortest bond.", "A label such as V1 counts that element's sites, in the structure's order.", "Moments that are too large can reverse the polarisation's sign, as they do in iron.", "r²SCAN puts the magnetic metals Cr, Fe and Co too low in energy beside many of their compounds, so one that has been made can seem unstable, most of all where that element is among its competing phases.", "In our tests r²SCAN made most magnetic metals' net moments too large, a few by over half. A weak moment can be several times too large, and even a large one may not be real."], "caution": "Some of these results are doubtful; see the notes after them.", "structure": {"cell": {"a": 2.962, "c": 8.902}, "sites": [["V", "1a", 0, 0, 0], ["V", "2g", 0, 0, 0.3418], ["Fe", "1d", 0.5, 0.5, 0.5], ["Ru", "2h", 0.5, 0.5, 0.1737]], "relaxed_in": "r²SCAN", "starting_structure": "a calculated one from the Alexandria database"}, "values": {"magnetic_order": "ferrimagnetic", "kind_of_order_is_decided_in_this_method": true, "net_moment_μB_per_formula_unit": 0.69, "magnetisation_T": 0.1, "site_moments_μB": {"V1": -0.9, "V2": -0.33, "Fe": 2.29, "Ru": 0.14}, "spin_polarisation_at_fermi_level_percent": -10, "list_of_orders": [{"order": "the ground state's order (spins opposed in none of the V1–V1 pairs at 2.96 Å, none of the Fe–Fe pairs at 2.96 Å and all of the Fe–V1 pairs at 4.92 Å)", "energy_meV_per_magnetic_atom": 0}, {"order": "parallel spins (0.6 μB on V)", "energy_meV_per_magnetic_atom": 18.0}, {"order": "spins opposed in half of the V1–V1 pairs at 2.96 Å, half of the Fe–Fe pairs at 2.96 Å and half of the Fe–V1 pairs at 4.92 Å (0.5 μB on V)", "energy_meV_per_magnetic_atom": 24}]}, "ground_state": {"method": "r²SCAN", "program": "dft", "energy_above_hull_meV_per_atom": 76}, "notes_on_the_results": {"notes": ["By their coarse meshes of k-points, the list's energies can be several meV off.", "The polarisation is averaged over about 0.1 eV, and is negative since it favours the minority spin.", "Spins are parallel out to 4.19 Å, and opposed in all of the Fe–V1 pairs at 4.92 Å and in none of the Fe–Fe pairs at 5.92 Å. That leaves out the V atoms with smaller moments.", "This is the lowest state found from 20 collinear starts. The list's distances and energies, per magnetic atom, are from rougher runs with fewer k-points, on the structure relaxed from parallel spins. With the two compared states relaxed and with the full k-points, this state lies 15.6 meV per magnetic atom below parallel spins. The list leaves out further states, from +25 up. The atoms that count as magnetic here are 1/3 of the V and all of the Fe."]}}